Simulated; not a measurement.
{"material": "amorphous SiO₂/largely crystalline HfO₂ with an oxide layer of 50% Pm and 50% Zr, at 3.6×10¹⁴ cations/cm²", "family": "thinner and thicker dipole layers between amorphous silica and largely crystalline hafnia", "design": {"dopant": "Pm", "codopant": "Zr", "share": 50, "cations": 4}, "added_cations_1e14_per_cm2": {"Pm": 1.81, "Zr": 1.81}, "method": "Learned potentials made this structure. NEP89 quenched the two films, and PET-MAD relaxed them, and then, with every mass set to 25 u, melted the middle of the stack at 5000 K, held it at 3200 K for 4.5 ps, cooled it to 1400 K in 9 ps and then to 100 K, and relaxed it. r²SCAN in our DFT code at 500 eV (PAW, Γ point, dipole correction) then relaxed it for up to 12 steps, towards 0.12 eV/Å. Atoms tagged 0 stayed where the potentials put them, and those tagged 2 moved as one body. The undoped stacks' and crystalline oxides' values were calculated beforehand in our DFT code, with the same PAW files. A threshold shift is the vacuum step of a blank, which is the same stack with a layer of HfO₂, less this stack's. The learned potential is poor for open 4f shells, so it melted La in place of Pm, and only the DFT relaxation tells the two apart. There Pm is trivalent, with its 4f electrons held in the core, so their levels are left out of the gap. The blank's layer has as many cations as this one. What HSE06 adds to the blank is taken from a blank with eight. No cell was tested for whether bonds still join the silica to the hafnia.", "check_against_measurements": "At this dose the method failed its check. With La, Al and Y, mean shifts from the blank were 0.165 V off, where predicting no shift gives 0.166, though the three came out in the measured order. From the stack with no layer, which wasn't the check's zero, they were 0.05 V off. The measured values were interpolated or scaled from other doses, and the other elements and quantities are unchecked at this one. No measured shift was compared for Pm. No measured shift was compared for Zr.", "limits": "There is no silicon channel, gate metal or fixed charge, and the layer was put at the interface by hand. The potentials have no explicit long-range electrostatics. PET-MAD's energies favour large dipoles more than r²SCAN's do, so it probably exaggerates differences between layers. The slab's free faces can set its gap. The melt's height is fixed by an assumed volume for each oxide, which the added thickness mostly repeats.", "note": "This is one small glass. Its step scatters from glass to glass by 0.6 to 1.2 V, depending on the layer, so only the mean of many is a prediction. A state's shares are as our DFT code divides it among the atoms, and another division would give other shares.", "caution": "Some of these results are doubtful; see the notes after them.", "zero_of_the_shifts": "The blank only adds HfO₂ to HfO₂, which should shift nothing, yet its vacuum step lies 0.21 ± 0.05 V from that of the stack with no layer, for an unknown cause. So the zero of these shifts is unsure by about that much, and those from the blank were mostly more negative than the measured ones.", "threshold_shift_of_all_cells_V": {"mean": -0.258, "standard_error": 0.069, "cells": 127, "mean_from_the_stack_with_no_layer": -0.045}, "r2SCAN": {"vacuum_step_hafnia_less_silica_eV": 0.092, "slab_gap_eV": 3.822, "highest_filled_state_shares": {"O": 0.95, "Si": 0.0, "Hf": 0.05, "Pm": 0.0, "Zr": 0.0}, "lowest_empty_state_shares": {"O": 0.61, "Si": 0.1, "Hf": 0.08, "Pm": 0.17, "Zr": 0.04}, "threshold_shift_V": -1.473, "largest_force_left_eV_per_angstrom": 0.105, "dopants": {"Pm": {"effective_coordination_number": 4.69, "oxygen_bond_angstrom": 2.311, "share_of_its_oxygens_on_Si": 0.33, "share_of_its_oxygens_on_Hf": 0.89}, "Zr": {"effective_coordination_number": 4.16, "oxygen_bond_angstrom": 1.986, "share_of_its_oxygens_on_Si": 0.56, "share_of_its_oxygens_on_Hf": 0.44}}, "Si_O_Si_bridges": 41, "oxygens_on_one_Si": 14, "O_O_bonds": 0}, "structure_from_the_learned_potentials": {"cell_angstrom": [10.5, 10.5, 28.0], "elements": "O O Si O O O O O O O Si O O O Si Si O O Si Si O O Si Si O O Si O Si Si O Si Si Si Si Si O Si Si O Si O Si O O O O O Si O O O O O O Si O O O O O O O Si O O Si O O O O O Hf O O Hf O O O O O Hf Hf Hf O Hf O O O O Hf O O O Hf O O Hf Hf O O O O O O O Hf O O O Hf Hf Hf O O O O O O O O Hf O O O Hf Hf Hf O Hf O Hf O O Hf O O O O Hf Hf Hf O O Pm O O Zr O O O Pm O O Zr", "tags": "01011101001011010000100101111100011100000000010100001111011111011111100021121221221111222221221111221121121221112112212122112112122221121122122111111111111", "positions_angstrom": [[8.918, 8.432, 8.347], [3.382, 0.808, 11.889], [9.775, 1.052, 7.113], [8.059, 10.343, 10.015], [8.522, 4.622, 11.534], [5.747, 0.574, 11.056], [4.837, 8.443, 7.945], [1.077, 7.903, 15.859], [6.283, 1.078, 8.56], [0.777, 1.049, 6.526], [6.246, 8.098, 12.045], [5.702, 6.305, 5.516], [0.708, 0.434, 11.109], [4.67, 6.489, 9.865], [7.134, 6.383, 6.388], [1.824, 0.742, 12.302], [3.78, 4.45, 5.261], [2.109, 9.531, 5.401], [1.842, 8.138, 6.242], [5.511, 2.351, 7.915], [7.033, 8.776, 13.337], [2.535, 3.349, 7.215], [4.111, 5.93, 5.912], [8.689, 3.49, 10.413], [6.579, 3.515, 7.692], [3.305, 10.083, 17.25], [0.36, 1.532, 9.924], [2.473, 6.438, 11.227], [10.146, 8.711, 15.767], [8.387, 8.755, 9.88], [4.159, 5.885, 7.536], [8.142, 3.76, 7.414], [2.794, 3.078, 8.784], [0.674, 3.486, 13.629], [1.944, 6.054, 12.715], [8.358, 4.522, 13.16], [8.94, 2.442, 6.813], [2.239, 0.499, 6.099], [9.228, 8.556, 6.756], [8.087, 7.658, 5.987], [5.133, 6.892, 8.379], [8.111, 5.044, 6.389], [3.501, 2.99, 5.95], [4.367, 2.756, 8.984], [4.866, 2.257, 6.44], [1.393, 2.093, 13.052], [2.849, 6.98, 5.593], [4.324, 4.582, 11.616], [3.508, 9.333, 8.274], [3.264, 0.193, 7.38], [6.653, 6.576, 7.931], [2.259, 8.384, 7.811], [7.009, 8.12, 10.574], [0.857, 7.183, 13.091], [1.118, 4.66, 12.625], [4.37, 10.244, 11.154], [0.204, 7.961, 6.299], [2.646, 4.495, 9.559], [7.527, 2.366, 10.557], [6.074, 6.617, 12.648], [4.783, 8.898, 11.972], [9.534, 3.449, 13.679], [8.663, 4.085, 8.925], [6.928, 0.965, 10.037], [3.597, 9.803, 9.807], [10.12, 2.754, 10.654], [3.559, 5.453, 10.511], [1.808, 1.968, 9.382], [8.48, 5.947, 13.887], [9.102, 10.183, 6.504], [2.8, 1.732, 5.168], [9.939, 0.973, 8.733], [10.348, 7.955, 22.405], [1.773, 7.493, 18.726], [5.049, 5.074, 19.05], [6.847, 2.708, 22.408], [1.653, 4.78, 19.074], [1.6, 4.001, 22.78], [3.347, 1.232, 21.018], [4.546, 0.84, 15.339], [10.346, 9.207, 20.822], [3.347, 2.706, 22.406], [4.97, 1.014, 17.571], [8.474, 6.513, 17.66], [8.963, 7.594, 15.918], [4.948, 5.017, 13.461], [8.598, 1.562, 22.832], [3.347, 6.483, 21.02], [6.848, 6.482, 21.02], [8.596, 9.251, 22.78], [8.598, 5.37, 21.307], [1.85, 0.689, 15.45], [10.348, 6.485, 21.016], [1.596, 1.56, 22.83], [2.954, 2.359, 15.348], [10.194, 9.878, 16.872], [3.171, 6.038, 13.757], [10.193, 3.891, 18.706], [3.348, 7.956, 22.407], [5.097, 1.56, 22.831], [1.774, 10.372, 19.213], [10.297, 5.51, 17.317], [10.347, 1.234, 21.019], [3.373, 5.019, 17.069], [5.577, 6.132, 15.128], [5.098, 6.81, 22.832], [5.106, 6.274, 17.222], [6.846, 9.206, 20.823], [10.346, 3.957, 20.825], [8.549, 2.696, 18.641], [6.61, 8.949, 18.523], [7.208, 7.253, 14.682], [6.849, 7.955, 22.407], [5.031, 7.704, 18.764], [6.571, 10.373, 17.147], [5.093, 4.001, 22.78], [8.594, 4.002, 22.782], [1.399, 3.636, 15.05], [6.848, 1.233, 21.02], [5.106, 2.486, 19.033], [8.6, 6.81, 22.832], [5.097, 0.12, 21.307], [5.033, 10.27, 19.219], [0.589, 2.372, 17.844], [3.347, 3.956, 20.822], [3.474, 3.797, 18.726], [6.844, 3.61, 18.61], [1.596, 0.121, 21.304], [6.962, 5.178, 17.27], [5.097, 5.371, 21.307], [5.097, 9.25, 22.78], [8.596, 0.121, 21.307], [6.847, 3.955, 20.824], [4.452, 3.267, 14.34], [3.246, 8.812, 18.798], [1.595, 9.251, 22.778], [3.19, 2.283, 17.316], [8.564, 5.186, 19.236], [3.348, 9.205, 20.823], [10.348, 2.706, 22.408], [1.738, 6.344, 17.208], [1.596, 5.371, 21.307], [1.596, 6.81, 22.832], [9.756, 9.318, 14.286], [6.467, 1.888, 14.756], [6.239, 2.568, 16.793], [6.669, 7.655, 16.78], [0.042, 8.815, 12.575], [1.738, 9.837, 13.081], [8.345, 8.041, 18.825], [3.507, 7.514, 16.704], [3.187, 9.182, 15.112], [9.576, 8.422, 10.9], [6.899, 3.898, 13.513], [1.201, 0.586, 17.441]]}, "structure_after_r2SCAN": {"cell_angstrom": [10.5, 10.5, 28.0], "elements": "O O Si O O O O O O O Si O O O Si Si O O Si Si O O Si Si O O Si O Si Si O Si Si Si Si Si O Si Si O Si O Si O O O O O Si O O O O O O Si O O O O O O O Si O O Si O O O O O Hf O O Hf O O O O O Hf Hf Hf O Hf O O O O Hf O O O Hf O O Hf Hf O O O O O O O Hf O O O Hf Hf Hf O O O O O O O O Hf O O O Hf Hf Hf O Hf O Hf O O Hf O O O O Hf Hf Hf O O Pm O O Zr O O O Pm O O Zr", "tags": "01011101001011010000100101111100011100000000010100001111011111011111100021121221221111222221221111221121121221112112212122112112122221121122122111111111111", "positions_angstrom": [[8.918, 8.432, 8.347], [3.387, 0.675, 11.939], [9.775, 1.052, 7.113], [8.044, 10.282, 10.017], [8.49, 4.55, 11.552], [5.74, 0.523, 11.041], [4.837, 8.443, 7.945], [1.033, 7.829, 15.877], [6.283, 1.078, 8.56], [0.777, 1.049, 6.526], [6.258, 7.954, 12.033], [5.702, 6.305, 5.516], [0.738, 0.363, 11.055], [4.644, 6.482, 9.858], [7.134, 6.383, 6.388], [1.815, 0.567, 12.291], [3.78, 4.45, 5.261], [2.109, 9.531, 5.401], [1.842, 8.138, 6.242], [5.511, 2.351, 7.915], [7.076, 8.594, 13.314], [2.535, 3.349, 7.215], [4.111, 5.93, 5.912], [8.696, 3.451, 10.406], [6.579, 3.515, 7.692], [3.227, 9.929, 17.248], [0.381, 1.503, 9.925], [2.453, 6.367, 11.27], [10.078, 8.587, 15.78], [8.388, 8.698, 9.89], [4.159, 5.885, 7.536], [8.142, 3.76, 7.414], [2.794, 3.078, 8.784], [0.647, 3.312, 13.598], [1.906, 5.866, 12.722], [8.31, 4.335, 13.169], [8.94, 2.442, 6.813], [2.239, 0.499, 6.099], [9.228, 8.556, 6.756], [8.087, 7.658, 5.987], [5.133, 6.892, 8.379], [8.111, 5.044, 6.389], [3.501, 2.99, 5.95], [4.367, 2.756, 8.984], [4.866, 2.257, 6.44], [1.371, 1.892, 13.083], [2.849, 6.98, 5.593], [4.312, 4.5, 11.568], [3.508, 9.333, 8.274], [3.264, 0.193, 7.38], [6.653, 6.576, 7.931], [2.259, 8.384, 7.811], [7.02, 8.022, 10.558], [0.766, 6.932, 13.15], [1.141, 4.441, 12.559], [4.391, 10.156, 11.168], [0.204, 7.961, 6.299], [2.628, 4.506, 9.527], [7.547, 2.311, 10.539], [6.025, 6.477, 12.616], [4.823, 8.804, 11.953], [9.511, 3.272, 13.62], [8.663, 4.085, 8.925], [6.929, 0.92, 10.034], [3.595, 9.763, 9.813], [10.129, 2.721, 10.65], [3.549, 5.426, 10.511], [1.82, 1.957, 9.371], [8.413, 5.726, 13.958], [9.102, 10.183, 6.504], [2.8, 1.732, 5.168], [9.939, 0.973, 8.733], [10.282, 7.687, 22.398], [1.761, 7.271, 18.701], [4.987, 4.853, 19.028], [6.781, 2.439, 22.4], [1.597, 4.567, 19.082], [1.534, 3.732, 22.772], [3.281, 0.964, 21.01], [4.431, 0.619, 15.244], [10.28, 8.938, 20.814], [3.281, 2.438, 22.398], [4.903, 0.819, 17.569], [8.431, 6.305, 17.649], [8.924, 7.443, 15.907], [4.909, 4.854, 13.447], [8.532, 1.293, 22.824], [3.281, 6.215, 21.012], [6.782, 6.214, 21.012], [8.53, 8.982, 22.772], [8.532, 5.102, 21.299], [1.735, 0.499, 15.45], [10.282, 6.216, 21.008], [1.53, 1.291, 22.822], [2.87, 2.152, 15.308], [10.061, 9.758, 16.879], [3.125, 5.829, 13.766], [10.148, 3.703, 18.703], [3.282, 7.688, 22.399], [5.031, 1.292, 22.824], [1.703, 10.125, 19.2], [10.262, 5.343, 17.306], [10.281, 0.965, 21.011], [3.306, 4.851, 17.063], [5.553, 5.931, 15.094], [5.032, 6.542, 22.824], [5.042, 6.08, 17.197], [6.78, 8.937, 20.815], [10.28, 3.689, 20.818], [8.499, 2.502, 18.607], [6.552, 8.747, 18.496], [7.173, 7.084, 14.702], [6.783, 7.687, 22.399], [4.981, 7.492, 18.728], [6.488, 10.185, 17.127], [5.027, 3.732, 22.772], [8.528, 3.734, 22.774], [1.339, 3.476, 15.03], [6.782, 0.965, 21.012], [5.037, 2.268, 19.028], [8.534, 6.541, 22.824], [5.031, -0.149, 21.299], [4.959, 10.049, 19.197], [0.588, 2.192, 17.87], [3.281, 3.688, 20.814], [3.408, 3.599, 18.712], [6.788, 3.409, 18.6], [1.53, -0.148, 21.297], [6.9, 5.0, 17.26], [5.031, 5.102, 21.3], [5.03, 8.982, 22.772], [8.53, -0.147, 21.299], [6.781, 3.687, 20.816], [4.387, 3.105, 14.323], [3.201, 8.618, 18.789], [1.529, 8.982, 22.77], [3.158, 2.12, 17.251], [8.502, 4.972, 19.217], [3.281, 8.936, 20.815], [10.281, 2.438, 22.4], [1.695, 6.175, 17.164], [1.53, 5.102, 21.3], [1.53, 6.542, 22.824], [9.749, 9.184, 14.279], [6.287, 1.794, 14.756], [6.163, 2.39, 16.799], [6.609, 7.478, 16.742], [0.026, 8.594, 12.607], [1.735, 9.631, 13.029], [8.289, 7.847, 18.783], [3.468, 7.351, 16.623], [3.055, 9.077, 15.159], [9.585, 8.341, 10.888], [6.856, 3.676, 13.473], [1.127, 0.392, 17.459]]}, "notes_on_the_results": {"known_limit": "Where our DFT code holds a lanthanide's 4f shell in the core, it uses pslibrary's PAW files with an added f projector. That projector was set by agreement with VASP, so a repeat in VASP isn't wholly independent. "}, "run_times": ["melt and quench of 2 cells with the learned potential PET-MAD, 64 runs (155 atoms): 2,363 to 4,359 s each on 4 vCPUs (AMD EPYC, Intel Xeon).", "r²SCAN relaxation in our DFT code, 127 runs (155 atoms): 109 to 729 s each on 16 vCPUs (AMD EPYC, Intel Xeon).", "HSE06 single point in our DFT code, 4 runs (155 atoms): 402 to 594 s each on 16 vCPUs (AMD EPYC)."]}